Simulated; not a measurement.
{"defect": "a vacancy of O", "place": "2.2 Å from the electrode's outer plane at interface 2", "stack": "amorphous HfO₂ between TiN(001) electrodes", "series": ["A vacancy of O, in a stack of amorphous HfO₂ between TiN(001) electrodes, by its depth", "A vacancy of O at the interface, for amorphous HfO₂ between electrodes, by the electrode"], "model": "The clean cell has 289 atoms and an area of 116 Å², with sides of 10.8 and 10.8 Å. It repeats the electrode and the oxide with no vacuum, so it's a shorted capacitor with two interfaces, whose outer planes of metal are 18.8 Å apart. The electrode is 5 atomic planes of rock-salt TiN(001). It has r²SCAN's lattice. The oxide has its exact formula, with no further oxygen for the electrode. So thin a glass lies partly in layers along the electrodes. The learned potential PET-MAD melted the oxide and cooled it over 19 ps to its bulk's density, with springs that kept the electrode whole and the layers from mixing. r²SCAN took the lowest of 3 such stacks, tried 14 local disturbances on it (none of the last round lowered it by over 0.06 eV), and relaxed its atoms and period. It is one model, and a real interface has many structures. A barrier comes from a straight line through the oxide's inner potentials, extended towards the metal, though in a glass they can bend. ", "method": "Plane-wave PAW DFT, with waves that fade out about a cutoff of 510 eV and end at 561, a shifted 2×2×1 k-mesh and 0.2 eV of Gaussian smearing, extrapolated to none. The meta-GGA r²SCAN relaxed all the atoms. The screened hybrid HSE06, the meta-GGA LAK and the GGA PBEsol are single points on its structures. Each functional's last run had a search for lower electronic states, and a free spin unless a note says otherwise. A hybrid gives the oxide the widest gap of these, and is the least suited to the metal. The learned potential PET-MAD relaxed 11 starts at this site. r²SCAN relaxed 3 of the resulting forms. Before r²SCAN's lowest form was chosen, another learned potential relaxed 64 distortions of the best so far, and r²SCAN relaxed 3 of the new forms that it gave. The lattice is the clean stack's. Every formation energy includes r²SCAN's step to a 4×4×1 mesh, which is +0.03 eV. The oxide's band edges are its bulk's in the same functional, lined up by the potential at its inner atoms. A glass's lie in the tails of its bands. The cell is neutral, so any charge on the defect comes from the electrodes, whose Fermi level sets it. Every value is for this cell's 8.6 × 10¹³ defects per cm², with no correction to a lone defect. Inside the oxide that density favours smaller charges, lowers a positive defect's levels and raises a negative one's. No value has vibrations or temperature.", "known_errors": "Against 10 measured barriers for electrons, in stacks with stoichiometric interfaces, HSE06 was 1.34 eV off on average (42% of their size), mostly too low. That failed our check, as it did no better between like cases than predicting no change. Against 8 measured barriers for electrons, in stacks with oxidised interfaces, HSE06 was 0.80 eV off on average (25% of their size), mostly too low. That failed our check, as it did no better between like cases than predicting no change. A defect's shift of the barrier had the measured sign in 9 of 9 cases in HSE06, as a median over sites, though 7 of those medians were under 0.1 eV. No formation energy or size of a shift was checked. Where this model's barriers differ from a real gate's, a defect inside the oxide can take another charge there, and its energy differs by about its charge times that. In r²SCAN, doubling the cell's area (at one k-point) lowered the formation energies of charged defects inside the oxide by 0.07 to 0.21 eV in HfO₂ (four cases, averaging 3.5% of their mean size) and by 0.4 to 0.5 eV in SiO₂ (three, 23%). It moved two in amorphous Al₂O₃ by −0.1 and +0.7 eV, the second of which had rebuilt the small cell's glass, and two at an interface by up to 0.06 eV. A harder search, from other random starts, agreed within 0.02 eV in 22 of 23 sampled cases, and lowered one O vacancy in a glass by 1.4 eV (23%). Both used only PET-MAD. Further starts from another learned potential lowered 5 of 50 cases by over 0.1 eV, by a median of 0.4 eV (19%) and up to 4.8, and the method says whether this case had those. No search annealed, so a lower form can still be missed, above all in a glass.", "notes": ["In r²SCAN N18 has left its own site and taken the O's, so the values include that move, and the vacancy is no longer at the place given.", "The barrier's shift is this form's, and not the defect's in general. In r²SCAN another form, in which no atom has left its site, is 1.11 eV higher, and at this cell's density shifts it by +0.01 eV instead of +0.12."], "conventions": "A formation energy exchanges atoms with O₂ molecules. Edges and peaks count from the Fermi level, and the near atoms' places from the defect, with z rising through the oxide from interface 1 to 2. The barrier runs from the Fermi level to the oxide's conduction edge. The bands' shift fades towards a far electrode because the two are shorted. The barrier's shift follows that of the bands back to the nearer interface, and a positive one raises the electrode's effective work function. A peak is one in the density of Kohn–Sham states on the oxide's atoms near the defect, between −5 and +2.8 eV, and isn't a charge transition level. An orbital of both spins that lay wholly on those atoms would count as two states. The energy of moving this site's O atom elsewhere is the vacancy's formation energy plus that of the O in its new place, in a separate cell with r²SCAN's structure, so the two don't interact. A negative scavenging energy means that the electrode's interior would take it. An O that is added at the interface often takes another's site and pushes that one along it or into the oxide, so its energy depends on this model's structure.", "the_site_in_the_clean_stack_in_r²SCAN": [{"atom": "O261", "bonds_angstrom": ["Hf 2.08", "Hf 2.17", "Hf 2.20", "Ti 2.26"], "bader_charge": -1.39}], "formation_energy_eV": {"HSE06": 5.06, "LAK": 5.42, "r²SCAN": 5.5, "PBEsol": 5.25}, "scavenging_energies_eV": {"between the electrode's inner atoms": {"HSE06": 6.72, "LAK": 7.33, "r²SCAN": 7.09, "PBEsol": 6.8}, "in a vacancy of N that the electrode already has": {"HSE06": 1.04, "LAK": 0.91, "r²SCAN": 0.87, "PBEsol": 0.93}}, "moving_its_O_to_the_nearer_interface_eV": {"HSE06": 0.59, "LAK": 0.48, "PBEsol": 0.95}, "shift_of_that_barrier_eV": {"HSE06": 0.12, "LAK": 0.13, "r²SCAN": 0.12, "PBEsol": 0.12}, "agreement_of_the_functionals": {"formation_energy": "the same sign in all, with a spread of 0.44 eV, or 8% of its mean size", "shift_of_the_barrier": "the same sign in all, with a spread of 0.01 eV, or 8% of its mean size"}, "relaxed_structure": {"r²SCAN": {"bonds_angstrom": {"Hf206": {"O152": 2.05, "O269": 2.06, "N18": 2.06, "N2": 2.11, "O139": 2.16, "O283": 2.21}, "Hf164": {"O227": 1.91, "O154": 1.98, "N18": 2.03, "O211": 2.06, "O146": 2.59}, "Hf136": {"O273": 1.99, "O267": 2.12, "N18": 2.15, "O259": 2.21, "O154": 2.28, "O139": 2.36}, "Ti12": {"N8": 2.01, "N7": 2.05, "N30": 2.08, "N18": 2.14, "N2": 2.16}}, "distances_across_the_vacancy_angstrom": {"Hf206–Ti12": {"now": 3.03, "clean": 3.1}, "Hf206–Hf136": {"now": 3.32, "clean": 3.32}, "Hf136–Ti12": {"now": 3.55, "clean": 3.45}, "Hf164–Hf136": {"now": 3.34, "clean": 3.55}, "Hf206–Hf164": {"now": 3.45, "clean": 3.68}, "Hf164–Ti12": {"now": 3.7, "clean": 4.0}}, "new_bonds_between_host_atoms_angstrom": {"N18–Hf164": 2.03, "N18–Hf206": 2.06}, "broken_bonds_angstrom": {"N18–Ti21": 4.67, "N18–Ti22": 3.72, "N18–Ti25": 3.64, "N18–Ti50": 4.71}, "largest_move_of_a_host_atom_angstrom": {"within 5 Å": 2.77, "beyond": 0.09}, "near_atoms_angstrom": {"N18": [0.09, 0.01, 0.09], "Hf164": [-0.86, -1.18, -1.26], "Hf206": [-0.46, 2.0, 0.05], "Ti12": [-0.13, -0.1, 2.21], "Hf136": [2.16, 0.03, -0.5], "O154": [0.96, -1.13, -2.05], "O139": [1.68, 2.25, 0.15], "O269": [-2.47, 1.61, 0.2], "O227": [-1.93, 0.05, -2.26], "N2": [-0.42, 2.04, 2.16], "N7": [0.39, -2.09, 2.23], "N8": [-2.11, -0.43, 2.24], "O211": [-1.79, -2.58, -0.08], "O273": [2.57, -1.82, 0.09], "O152": [-0.25, 2.52, -1.92], "O267": [2.67, 1.27, -2.15], "Ti19": [-1.66, -2.45, 2.28], "O259": [4.07, 1.0, 0.04], "O283": [-1.1, 4.11, 0.0], "N30": [-0.03, -0.01, 4.29], "O146": [-1.38, -2.46, -3.45]}}}, "other_minima_without_the_electronic_search": {"r²SCAN": [{"eV_higher": 0.18}, {"eV_higher": 0.63}, {"eV_higher": 1.11}, {"eV_higher": 1.34}]}, "electrons": {"HSE06": {"oxide_edges_nearest_the_defect_in_the_clean_stack_eV": {"valence": -4.54}, "those_edges_as_the_layer_of_defects_shifts_them_eV": {"valence": -4.48, "conduction": 1.08}, "peaks_that_it_adds_in_that_gap": "none found", "bader_electrons_gained_by_the_electrode": 1.09, "bader_charges": {"Hf206": 2.57, "Hf164": 2.63, "Hf136": 2.54, "Ti12": 1.76}, "their_changes_from_the_clean_stack": {"Hf206": -0.04, "Hf164": -0.09, "Hf136": -0.19, "Ti12": -0.15}, "spin_on_the_near_atoms_muB": 0.0, "shift_of_the_oxide's_bands_eV_by_distance_from_that_interface": {"5 Å": 0.07, "7 Å": 0.08, "10 Å": 0.08, "12 Å": 0.07, "15 Å": 0.05}}, "LAK": {"oxide_edges_nearest_the_defect_in_the_clean_stack_eV": {"valence": -3.86}, "those_edges_as_the_layer_of_defects_shifts_them_eV": {"valence": -3.78, "conduction": 0.8}, "peaks_that_it_adds_in_that_gap": "none found", "bader_electrons_gained_by_the_electrode": 1.12, "bader_charges": {"Hf206": 2.6, "Hf164": 2.62, "Hf136": 2.54, "Ti12": 1.79}, "their_changes_from_the_clean_stack": {"Hf206": -0.03, "Hf164": -0.08, "Hf136": -0.19, "Ti12": -0.13}, "spin_on_the_near_atoms_muB": 0.0, "shift_of_the_oxide's_bands_eV_by_distance_from_that_interface": {"5 Å": 0.08, "7 Å": 0.09, "10 Å": 0.09, "12 Å": 0.07, "15 Å": 0.05}}, "r²SCAN": {"oxide_edges_nearest_the_defect_in_the_clean_stack_eV": {"valence": -3.69}, "those_edges_as_the_layer_of_defects_shifts_them_eV": {"valence": -3.62, "conduction": 0.82}, "peaks_that_it_adds_in_that_gap": "none found", "bader_electrons_gained_by_the_electrode": 1.08, "bader_charges": {"Hf206": 2.54, "Hf164": 2.58, "Hf136": 2.49, "Ti12": 1.72}, "their_changes_from_the_clean_stack": {"Hf206": -0.03, "Hf164": -0.09, "Hf136": -0.19, "Ti12": -0.14}, "spin_on_the_near_atoms_muB": 0.0, "shift_of_the_oxide's_bands_eV_by_distance_from_that_interface": {"5 Å": 0.07, "7 Å": 0.09, "10 Å": 0.09, "12 Å": 0.07, "15 Å": 0.05}}, "PBEsol": {"oxide_edges_nearest_the_defect_in_the_clean_stack_eV": {"valence": -3.23}, "those_edges_as_the_layer_of_defects_shifts_them_eV": {"valence": -3.16}, "peaks_that_it_adds_in_that_gap": "none found", "bader_charges": {"Hf206": 2.41, "Hf164": 2.47, "Hf136": 2.37, "Ti12": 1.61}, "their_changes_from_the_clean_stack": {"Hf206": -0.04, "Hf164": -0.08, "Hf136": -0.19, "Ti12": -0.15}, "spin_on_the_near_atoms_muB": 0.0, "shift_of_the_oxide's_bands_eV_by_distance_from_that_interface": {"5 Å": 0.07, "7 Å": 0.08, "10 Å": 0.08, "12 Å": 0.06, "15 Å": 0.05}}}, "run_times": ["search of the defect's forms with the learned potential PET-MAD, 5 runs (288 to 290 atoms): 112 to 318 s each on 16 vCPUs (AMD EPYC, Intel Xeon).", "relaxation with r²SCAN, 22 runs (288 to 290 atoms): 139 to 781 s each on 16 vCPUs (AMD EPYC, Intel Xeon).", "single point with r²SCAN, 12 runs (288 to 290 atoms): 280 to 1,044 s each on 32 vCPUs (AMD EPYC).", "relaxations with a learned potential, and not DFT, 5 runs (288 to 290 atoms): 8 to 17 s each on one shared H100.", "single point with HSE06, 6 runs (288 to 290 atoms): 275 to 658 s each on one H200.", "single point with LAK, 6 runs (288 to 290 atoms): 697 to 1,274 s each on 32 vCPUs (AMD EPYC).", "single point with PBEsol, 6 runs (288 to 290 atoms): 436 to 658 s each on 32 vCPUs (AMD EPYC).", "survey of an interstitial's places with the learned potential PET-MAD, 2 runs (290 atoms): 71 to 164 s each on 16 vCPUs (Intel Xeon)."]}